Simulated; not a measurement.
{"formula": "Ti3ZnAl2", "space_group": "Cmmm", "property": "orbital make-up of the electronic states", "method": {"name": "r²SCAN, with Löwdin's projections of the states", "program": "our DFT code", "known_error": "In our tests on 61 crystals, our DFT code and VASP agreed within 0.05 eV on a centre and 1 point on a share nine times in ten, but another choice of orbitals often changes a share by 10 to 60% of itself, and typically moves a centre by 0.1 eV, or by 0.3 for an early metal's d and 0.7 for a metal's p."}, "notes": ["Our DFT code projects the states on free atoms' orbitals, made orthogonal by Löwdin's method, and our own script averages over energy, so counts and shares are approximate.", "A shell's centre is the mean energy of the middle 80% of its filled states, over all its element's atoms, and its marks are the means around their 10% and 90% points. Its count includes its share of the bonds, so a formally empty shell has one too.", "In our tests against measurement (in arXiv:1505.05245 and arXiv:2007.11150), r²SCAN put the d states of Zn and Cd 1.6 to 3.2 eV too high.", "Energies are from the Fermi level, and states are counted down to −17 eV. A shell may have gaps between its marks, so its centre is a mean and needn't be a level. Weight in a distant band can pull a mark far out, and the centre too.", "Densities of states are of both spins, and are converged to about 5%, except beside narrow peaks and in dips. Those at the Fermi level are averaged over about 0.1 eV, so beside a steep edge they take in its tail.", "The rest of the states lies in shells that aren't named, such as most elements' outer s, or in no orbital, as between the atoms. Most metals' empty p shells aren't projected on, so their neighbours' counts and shares take in part of that weight.", "The remaining notes are on the crystal's structure and ground state.", "r²SCAN can give a metal moments that are too large, or that the real one lacks, and can choose the wrong order."], "values": {"filled_shells": {"Ti 3d": {"electrons_per_atom": 3.0, "centre_eV": -1.79, "lower_mark_eV": -4.1, "upper_mark_eV": -0.5}, "Zn 3d": {"electrons_per_atom": 9.9, "centre_eV": -7.42, "lower_mark_eV": -7.6, "upper_mark_eV": -7.2}, "Al 3p": {"electrons_per_atom": 2.7, "centre_eV": -3.1, "lower_mark_eV": -6.6, "upper_mark_eV": -1.0}}, "states_at_the_fermi_level_per_eV_per_atom": 0.32, "mean_states_per_eV_per_atom_in_ranges_from_the_fermi_level": {"−1.5 to 0 eV": 0.59, "−0.3 to 0 eV": 0.32, "0 to 0.3 eV": 0.5, "0 to 1.5 eV": 0.87}, "shares_at_the_fermi_level_percent": {"Ti 3d": 76, "Al 3p": 14, "Zn 3d": 1, "the rest": 10}, "states_at_the_fermi_level_per_eV_per_atom_of_its_element": {"Ti 3d": 0.49, "Zn 3d": 0.014, "Al 3p": 0.13}}, "structure": {"cell": {"a": 3.931, "b": 11.793, "c": 4.136}, "sites": [["Ti", "2a", 0, 0, 0], ["Ti", "4i", 0, 0.3337, 0], ["Zn", "2c", 0.5, 0, 0.5], ["Al", "4j", 0, 0.1645, 0.5]], "relaxed_in": "r²SCAN", "starting_structure": "a calculated one from the Alexandria database"}, "ground_state": {"method": "r²SCAN", "program": "our DFT code", "energy_above_hull_meV_per_atom": 0, "magnetic_order": "antiferromagnetic"}, "notes_on_the_results": {"notes": ["Within 1.5 eV of the Fermi level the density of states, per eV and atom and averaged over about 0.1 eV, is highest (1.17) at the upper end of that range. Within 1.5 eV of the Fermi level it is lowest (0.32) at −0.05 eV."]}, "run_times": {"this_property": ["Our DFT code, r²SCAN single point with density of states (12 atoms, 500 k-points, 2,592-point k-mesh for the density of states, spin-polarised): 45 s on 16 vCPUs (AMD EPYC)."]}}